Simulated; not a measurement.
{"formula": "K3Na3PbCl8", "space_group": "R-3m", "property": "refractive index and optical absorption", "method": {"name": "r²SCAN with spin–orbit coupling, by independent particles, with the shift that would give HSE06's gap without the coupling, and without excitons, local fields or phonons", "program": "dft", "known_error": "In our tests it missed 15 measured gaps of compounds of Tl, Pb or Bi by 0.4 eV on average, mostly too low, and eight refractive indices were 4% too high."}, "notes": ["Each transition is smeared by 0.1 eV, which limits how well an onset is placed.", "In our tests on five halides of Tl or Pb, HSE06's gap with the coupling was 0.4 to 1.0 eV narrower than the measured one.", "The remaining notes are on the crystal's structure and ground state.", "Without spin–orbit coupling, the gap in r²SCAN+rVV10 of a halide of Tl or Pb is typically about 10% too narrow.", "With spin–orbit coupling a gap in r²SCAN+rVV10 is usually too narrow, so it needn't be nearer the real one than the gap without."], "values": {"refractive_index_at_long_wavelengths": 1.68, "electronic_permittivity": 2.82, "refractive_index_at_589_nm": 1.71, "refractive_index_at_589_nm_by_polarisation": {"across c": 1.72, "along c": 1.71}, "birefringence_at_long_wavelengths": 0.008, "birefringence_at_589_nm": 0.01, "abbe_number": 27, "onset_of_direct_absorption_at_1_per_μm_eV": 4.63, "onset_above_band_gap_eV": 0.23, "onset_of_direct_absorption_at_10_per_μm_eV": 4.63, "direct_absorption_at_589_nm_per_μm": 0, "efficiency_of_an_ideal_solar_cell_0.5_μm_thick_by_direct_absorption_percent": 0.0}, "structure": {"cell": {"a": 8.216, "c": 21.304}, "sites": [["K", "9d", 0.5, 0, 0.5], ["Na", "9e", 0.5, 0, 0], ["Pb", "3a", 0, 0, 0], ["Cl", "6c", 0, 0, 0.2598], ["Cl", "18h", 0.1689, 0.8311, 0.0743]], "relaxed_in": "r²SCAN+rVV10", "starting_structure": "a calculated one from the Alexandria database"}, "ground_state": {"method": "r²SCAN+rVV10", "program": "dft", "energy_above_hull_meV_per_atom": 37, "magnetic_order": "none"}, "notes_on_the_results": {"notes": ["Every transition is moved up by 0.55 eV, which without the coupling would make the least direct gap 5.27 eV, as in HSE06. The coupling narrows r²SCAN's least direct gap by 0.64 eV, to 4.08 eV, which the shift makes 4.63 eV. It narrows r²SCAN's band gap by 0.59 eV, and the same change turns the 4.99 eV in HSE06 into 4.40 eV.", "Up to 12 eV, the mean ε₂, smoothed by 0.1 eV, has peaks of 4.1 at 6.0 eV, 2.8 at 7.6 eV, 3.1 at 9.2 eV and 3.1 at 10.2 eV.", "Without the coupling, by the same functional and shift, absorption would reach 1 per μm at 5.27 eV, which is 0.28 eV above its band gap of 4.99 eV; the index at 589 nm would be 1.70; the Abbe number would be 32.0; a film's efficiency would be 0.0%."]}, "run_times": {"this_property": ["r²SCAN single point, 2 runs (15 atoms): 6 s (3×3×3 k-mesh) and 13 s (98 k-points) on 4 vCPUs (Intel Xeon).", "r²SCAN single point with band energies (15 atoms, 3×3×3 k-mesh, bands at 36 k-points): 28 s on 16 vCPUs (Intel Xeon).", "r²SCAN single point with band energies, 2 runs (15 atoms, 3×3×3 k-mesh): 10 s (bands at 7 k-points) and 15 s (bands at 25 k-points) on 4 vCPUs (Intel Xeon).", "HSE06 single point with band energies (15 atoms, 16 k-points, bands at 3 k-points): 11 s on 16 vCPUs (AMD EPYC).", "r²SCAN+SOC single point with band energies (15 atoms, 3×3×3 k-mesh, with a search for the band edges over many further k-points): 5 s on 16 vCPUs (AMD EPYC).", "r²SCAN+SOC single point with independent-particle optics (15 atoms, 3×3×3 k-mesh, 12×12×12 k-mesh for the optics, 272 bands): 3.1 min on 16 vCPUs (AMD EPYC).", "r²SCAN single point with independent-particle optics (15 atoms, 3×3×3 k-mesh, 12×12×12 k-mesh for the optics, 136 bands): 36 s on 16 vCPUs (Intel Xeon).", "r²SCAN single point with independent-particle optics (15 atoms, 50 k-points, 136 bands, k·p interpolation between the k-points): 60 s on 4 vCPUs (Intel Xeon).", "Together these used 78 vCPU-minutes."]}}